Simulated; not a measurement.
{"material": "amorphous SiO₂/largely crystalline HfO₂ with an oxide layer of 75% Dy and 25% Sr", "family": "dipole layers between amorphous silica and largely crystalline hafnia", "design": {"dopant": "Dy", "codopant": "Sr", "share": 25}, "added_cations_1e14_per_cm2": {"Dy": 5.44, "Sr": 1.81}, "method": "Learned potentials made this structure. NEP89 quenched the two films, and PET-MAD relaxed them, and then, with every mass set to 25 u, melted the middle of the stack at 5000 K, held it at 3200 K for 4.5 ps, cooled it to 1400 K in 9 ps and then to 100 K, and relaxed it. r²SCAN in our DFT code at 500 eV (PAW, Γ point, dipole correction) then relaxed it for up to 12 steps, towards 0.12 eV/Å. Atoms tagged 0 stayed where the potentials put them, and those tagged 2 moved as one body. The undoped stacks' and crystalline oxides' values were calculated beforehand in our DFT code, with the same PAW files. A threshold shift is the vacuum step of a blank, which is the same stack with a layer of HfO₂, less this stack's. The learned potential is poor for open 4f shells, so it melted Y in place of Dy, and only the DFT relaxation tells the two apart. There Dy is trivalent, with its 4f electrons held in the core, so their levels are left out of the gap.", "check_against_measurements": "This method missed its check: for six elements, differences between mean shifts were 0.32 V off, where 0.25 was allowed and predicting no change gives 0.44. That supports a large change's direction, and not its size. The other quantities are unchecked. Measured with Dy alone, in other stacks: about −0.25 V from a 1 nm cap, of which an unknown share reached the interface (Van Elshocht et al., Journal of Vacuum Science and Technology B 27, 209, 2009). Measured with Sr alone, in other stacks: the most negative of five caps of unknown dose (Kirsch et al., Applied Physics Letters, 2008), whose shifts were 0.25 to 0.6 V in size (Sivasubramani et al., VLSI Symposium 2007).", "limits": "There is no silicon channel, gate metal or fixed charge, and the layer was put at the interface by hand. The potentials have no explicit long-range electrostatics. PET-MAD's energies favour large dipoles more than r²SCAN's do, so it probably exaggerates differences between layers. The slab's free faces can set its gap. The melt's height is fixed by an assumed volume for each oxide, which the added thickness mostly repeats.", "note": "This is one small glass. Its step scatters from glass to glass by 0.6 to 1.2 V, depending on the layer, so only the mean of many is a prediction. A state's shares are as our DFT code divides it among the atoms, and another division would give other shares.", "caution": "Some of these results are doubtful; see the notes after them.", "zero_of_the_shifts": "The blank only adds HfO₂ to HfO₂, which should shift nothing, yet its vacuum step lies 0.26 ± 0.05 V from that of the stack with no layer, for an unknown cause. So the zero of these shifts is unsure by about that much, and those from the blank were mostly more negative than the measured ones.", "threshold_shift_of_all_cells_V": {"mean": -0.654, "standard_error": 0.077, "cells": 128, "mean_from_the_stack_with_no_layer": -0.39}, "r2SCAN": {"vacuum_step_hafnia_less_silica_eV": -0.763, "slab_gap_eV": 4.406, "highest_filled_state_shares": {"O": 0.95, "Si": 0.0, "Hf": 0.05, "Dy": 0.0, "Sr": 0.0}, "lowest_empty_state_shares": {"O": 0.5, "Si": 0.0, "Hf": 0.45, "Dy": 0.03, "Sr": 0.02}, "threshold_shift_V": -0.005, "largest_force_left_eV_per_angstrom": 0.078, "dopants": {"Dy": {"effective_coordination_number": 5.59, "oxygen_bond_angstrom": 2.261, "share_of_its_oxygens_on_Si": 0.5, "share_of_its_oxygens_on_Hf": 0.54}, "Sr": {"effective_coordination_number": 5.58, "oxygen_bond_angstrom": 2.593, "share_of_its_oxygens_on_Si": 0.23, "share_of_its_oxygens_on_Hf": 0.77}}, "Si_O_Si_bridges": 43, "oxygens_on_one_Si": 11, "O_O_bonds": 0}, "structure_from_the_learned_potentials": {"cell_angstrom": [10.5, 10.5, 29.0], "elements": "O Si Si O O Si Si O O Si O O O O O O Si Si O O O O O Si O O O O O Si O O Si Si Si O O O O O Si O Si O O Si O Si O O O O O O Si Si Si O Si O Si O O O O O Si Si Si O O O O O Hf O O O O O Hf O Hf O Hf O O O O Hf O O O O O Hf O Hf Hf O Hf O O Hf Hf O O O O Hf O O Hf O O Hf Hf O Hf Hf O Hf Hf O O O Hf O O O O Hf O Hf O O Hf Hf O O O O O O Dy Dy O Dy Dy O O O O Dy O Sr Dy O O Sr O O O", "tags": "1000100101101101111100110000111110100111001011001001100111001011001001112222122121212212112222211222212112121122122112121111112121122112221111111111111111111111111", "positions_angstrom": [[0.116, 4.943, 11.811], [0.858, 0.258, 6.535], [0.683, 7.931, 6.187], [0.767, 7.976, 7.817], [7.094, 1.527, 14.126], [5.648, 7.048, 6.441], [1.409, 3.101, 6.6], [2.651, 5.219, 12.599], [6.904, 7.275, 5.389], [3.811, 0.873, 11.417], [0.024, 9.69, 12.076], [8.52, 2.298, 8.062], [3.883, 1.866, 12.686], [4.398, 7.75, 12.497], [2.857, 6.079, 7.907], [5.332, 0.139, 11.453], [1.458, 5.837, 11.709], [8.193, 0.59, 14.794], [5.453, 5.317, 12.389], [1.712, 8.873, 10.272], [10.346, 3.455, 6.342], [1.143, 9.414, 5.653], [1.257, 2.842, 10.714], [9.387, 9.282, 10.997], [4.306, 6.373, 5.786], [8.108, 4.556, 6.841], [7.948, 8.412, 7.474], [8.141, 2.042, 5.589], [7.938, 10.037, 11.392], [7.92, 2.787, 9.495], [8.111, 5.539, 12.169], [1.754, 5.928, 10.133], [5.096, 6.641, 11.553], [8.178, 8.204, 5.853], [6.686, 0.151, 10.536], [1.36, 10.481, 8.058], [1.685, 6.778, 5.659], [3.372, 1.514, 9.995], [6.335, 9.547, 9.432], [1.855, 9.098, 13.825], [8.206, 0.493, 6.143], [6.148, 6.028, 7.59], [0.195, 2.267, 14.511], [6.993, 0.261, 7.238], [1.34, 7.361, 12.283], [1.567, 9.045, 12.038], [1.627, 2.932, 8.187], [8.802, 3.104, 6.666], [9.874, 9.6, 9.491], [5.395, 8.51, 7.171], [6.852, 3.969, 9.092], [9.103, 3.109, 10.57], [4.374, 6.424, 10.114], [9.749, 0.4, 6.657], [2.838, 5.842, 6.313], [2.416, 2.805, 9.599], [8.011, 6.537, 10.913], [6.569, 7.343, 11.181], [6.639, 9.308, 7.906], [1.596, 1.596, 5.967], [10.435, 3.362, 11.508], [2.412, 4.269, 6.027], [3.482, 4.932, 15.154], [6.976, 1.628, 10.08], [9.667, 7.594, 5.664], [8.064, 9.692, 5.148], [3.159, 5.633, 9.418], [0.899, 9.18, 8.908], [7.376, 5.182, 8.158], [8.159, 6.047, 9.343], [10.465, 2.58, 12.916], [3.462, 4.043, 9.606], [4.308, 6.571, 22.041], [3.978, 8.32, 23.852], [2.829, 10.071, 23.426], [6.787, 4.821, 23.805], [3.095, 2.851, 19.181], [9.231, 8.324, 23.849], [6.829, 10.074, 21.846], [2.39, 8.523, 19.053], [0.166, 1.321, 22.319], [1.732, 1.917, 15.003], [5.422, 4.82, 22.327], [10.455, 6.604, 18.072], [2.832, 3.07, 23.423], [1.534, 4.826, 23.802], [1.098, 6.531, 15.406], [6.835, 6.565, 21.844], [5.335, 8.371, 20.233], [6.125, 10.048, 19.533], [4.305, 3.071, 22.033], [4.304, 10.073, 22.041], [9.556, 6.574, 22.036], [1.533, 1.321, 23.792], [9.23, 4.826, 23.852], [1.485, 6.785, 19.575], [5.625, 6.436, 17.49], [8.085, 6.571, 23.429], [5.42, 1.323, 22.33], [9.228, 1.317, 23.847], [8.084, 3.072, 23.434], [10.284, 9.705, 17.86], [1.58, 3.075, 21.839], [1.126, 3.044, 19.559], [0.052, 5.25, 16.369], [6.836, 3.071, 21.848], [3.875, 7.452, 16.076], [9.556, 3.075, 22.044], [0.28, 1.272, 20.16], [8.933, 8.127, 18.508], [9.55, 10.071, 22.031], [6.789, 8.32, 23.798], [2.743, 2.527, 16.894], [1.58, 10.068, 21.838], [1.584, 6.57, 21.839], [5.11, 3.031, 19.278], [5.66, 6.594, 19.448], [3.974, 1.325, 23.851], [3.742, 5.639, 16.999], [2.832, 6.57, 23.427], [4.626, 3.695, 17.382], [5.819, 8.272, 16.278], [1.195, 10.028, 19.226], [5.687, 4.722, 20.166], [1.834, 4.329, 17.271], [9.107, 7.705, 11.148], [0.171, 4.825, 22.324], [6.268, 4.119, 14.74], [1.537, 8.323, 23.796], [9.945, 3.17, 18.424], [0.093, 8.31, 20.158], [8.083, 10.07, 23.428], [6.786, 1.325, 23.806], [7.418, 5.561, 14.071], [7.647, 6.756, 19.288], [3.976, 4.817, 23.846], [0.17, 8.324, 22.321], [5.418, 8.322, 22.327], [10.208, 3.48, 15.426], [5.301, 1.243, 20.177], [0.514, 4.877, 20.212], [8.056, 9.926, 19.252], [9.828, 0.893, 14.728], [5.53, 9.631, 17.732], [6.303, 8.987, 13.136], [6.261, 2.4, 16.084], [1.771, 1.125, 17.936], [3.265, 0.288, 14.315], [2.862, 6.994, 14.15], [7.909, 0.852, 16.4], [4.202, 1.716, 15.76], [7.881, 8.218, 16.881], [8.088, 9.554, 14.301], [4.302, 3.906, 13.493], [2.801, 10.246, 11.989], [8.367, 4.447, 19.801], [8.995, 1.205, 18.195], [6.924, 2.555, 18.389], [8.907, 5.863, 15.338], [10.099, 8.544, 15.19], [5.068, 9.56, 14.785], [3.347, 6.067, 19.001], [6.499, 7.245, 14.483]]}, "structure_after_r2SCAN": {"cell_angstrom": [10.5, 10.5, 29.0], "elements": "O Si Si O O Si Si O O Si O O O O O O Si Si O O O O O Si O O O O O Si O O Si Si Si O O O O O Si O Si O O Si O Si O O O O O O Si Si Si O Si O Si O O O O O Si Si Si O O O O O Hf O O O O O Hf O Hf O Hf O O O O Hf O O O O O Hf O Hf Hf O Hf O O Hf Hf O O O O Hf O O Hf O O Hf Hf O Hf Hf O Hf Hf O O O Hf O O O O Hf O Hf O O Hf Hf O O O O O O Dy Dy O Dy Dy O O O O Dy O Sr Dy O O Sr O O O", "tags": "1000100101101101111100110000111110100111001011001001100111001011001001112222122121212212112222211222212112121122122112121111112121122112221111111111111111111111111", "positions_angstrom": [[-0.052, 4.887, 11.73], [0.858, 0.258, 6.535], [0.683, 7.931, 6.187], [0.767, 7.976, 7.817], [6.807, 1.404, 13.93], [5.648, 7.048, 6.441], [1.409, 3.101, 6.6], [2.463, 5.193, 12.472], [6.904, 7.275, 5.389], [3.724, 0.826, 11.403], [-0.051, 9.697, 12.017], [8.52, 2.298, 8.062], [3.746, 1.814, 12.676], [4.184, 7.707, 12.472], [2.857, 6.079, 7.907], [5.239, 0.109, 11.411], [1.264, 5.811, 11.597], [7.932, 0.53, 14.637], [5.274, 5.279, 12.363], [1.698, 8.838, 10.253], [10.346, 3.455, 6.342], [1.143, 9.414, 5.653], [1.19, 2.817, 10.677], [9.301, 9.29, 10.958], [4.306, 6.373, 5.786], [8.108, 4.556, 6.841], [7.948, 8.412, 7.474], [8.141, 2.042, 5.589], [7.89, 10.098, 11.339], [7.849, 2.747, 9.467], [7.954, 5.535, 12.176], [1.588, 5.871, 10.026], [4.93, 6.626, 11.548], [8.178, 8.204, 5.853], [6.607, 0.156, 10.518], [1.36, 10.481, 8.058], [1.685, 6.778, 5.659], [3.313, 1.483, 9.981], [6.306, 9.523, 9.426], [1.696, 9.032, 13.756], [8.206, 0.493, 6.143], [6.148, 6.028, 7.59], [-0.02, 2.185, 14.379], [6.993, 0.261, 7.238], [1.144, 7.326, 12.176], [1.466, 9.005, 11.991], [1.627, 2.932, 8.187], [8.802, 3.104, 6.666], [9.854, 9.568, 9.463], [5.395, 8.51, 7.171], [6.852, 3.969, 9.092], [9.01, 3.017, 10.55], [4.231, 6.437, 10.105], [9.749, 0.4, 6.657], [2.838, 5.842, 6.313], [2.379, 2.784, 9.602], [7.876, 6.543, 10.932], [6.411, 7.323, 11.183], [6.639, 9.308, 7.906], [1.596, 1.596, 5.967], [10.341, 3.3, 11.436], [2.412, 4.269, 6.027], [3.103, 4.867, 15.08], [6.838, 1.62, 9.994], [9.667, 7.594, 5.664], [8.064, 9.692, 5.148], [3.052, 5.609, 9.416], [0.899, 9.18, 8.908], [7.376, 5.182, 8.158], [8.102, 6.065, 9.362], [10.355, 2.446, 12.784], [3.406, 4.035, 9.652], [3.704, 6.662, 21.79], [3.374, 8.412, 23.601], [2.226, 10.162, 23.175], [6.183, 4.912, 23.554], [2.686, 2.845, 19.025], [8.627, 8.415, 23.598], [6.226, 10.166, 21.595], [1.957, 8.604, 19.014], [-0.438, 1.413, 22.068], [1.495, 1.815, 14.893], [4.819, 4.912, 22.076], [10.113, 6.712, 17.819], [2.229, 3.162, 23.172], [0.931, 4.918, 23.551], [0.659, 6.454, 15.166], [6.232, 6.656, 21.593], [4.927, 8.457, 19.98], [5.741, 10.152, 19.317], [3.702, 3.162, 21.782], [3.7, 10.165, 21.79], [8.953, 6.666, 21.785], [0.929, 1.413, 23.541], [8.626, 4.918, 23.601], [0.995, 6.841, 19.385], [5.26, 6.434, 17.448], [7.482, 6.663, 23.178], [4.817, 1.415, 22.08], [8.624, 1.408, 23.596], [7.48, 3.164, 23.183], [9.932, 9.746, 17.662], [0.976, 3.166, 21.588], [0.692, 3.161, 19.267], [-0.326, 5.173, 16.225], [6.232, 3.163, 21.597], [3.51, 7.407, 15.979], [8.952, 3.167, 21.793], [-0.267, 1.41, 19.912], [8.597, 8.194, 18.303], [8.946, 10.163, 21.78], [6.185, 8.412, 23.547], [2.392, 2.473, 16.774], [0.976, 10.16, 21.588], [0.981, 6.662, 21.588], [4.682, 3.063, 19.118], [5.548, 6.692, 19.38], [3.371, 1.417, 23.6], [3.399, 5.61, 16.934], [2.228, 6.662, 23.176], [4.272, 3.677, 17.235], [5.474, 8.219, 16.175], [0.769, 10.094, 19.158], [5.165, 4.818, 19.934], [1.406, 4.218, 17.169], [8.949, 7.734, 11.158], [-0.433, 4.917, 22.074], [5.884, 4.007, 14.653], [0.933, 8.415, 23.545], [9.516, 3.258, 18.084], [-0.425, 8.424, 19.948], [7.48, 10.162, 23.177], [6.182, 1.417, 23.556], [7.05, 5.462, 14.004], [7.462, 6.729, 19.168], [3.373, 4.908, 23.595], [-0.434, 8.416, 22.07], [4.814, 8.414, 22.076], [9.991, 3.451, 15.188], [4.757, 1.261, 19.963], [-0.059, 4.938, 19.964], [7.668, 9.957, 19.053], [9.569, 0.853, 14.617], [5.176, 9.672, 17.531], [6.118, 8.952, 13.076], [5.925, 2.283, 15.972], [1.295, 1.174, 17.813], [3.077, 0.225, 14.253], [2.552, 6.896, 14.077], [7.605, 0.804, 16.222], [3.901, 1.547, 15.814], [7.476, 8.212, 16.735], [7.923, 9.48, 14.18], [4.014, 3.885, 13.412], [2.708, 10.203, 11.962], [7.928, 4.323, 19.508], [8.68, 1.2, 18.002], [6.531, 2.461, 18.27], [8.39, 5.588, 15.426], [9.997, 8.662, 15.119], [4.861, 9.53, 14.681], [2.676, 6.007, 18.769], [6.202, 7.182, 14.411]]}, "notes_on_the_results": {"known_limit": "Where our DFT code holds a lanthanide's 4f shell in the core, it uses pslibrary's PAW files with an added f projector. That projector was set by agreement with VASP, so a repeat in VASP isn't wholly independent. "}, "run_times": ["melt and quench of 2 cells with the learned potential PET-MAD, 64 runs (163 atoms): 3,008 to 5,317 s each on 4 vCPUs (AMD EPYC, Intel Xeon).", "r²SCAN relaxation in our DFT code, 128 runs (163 atoms): 132 to 800 s each on 16 vCPUs (AMD EPYC, Intel Xeon).", "HSE06 single point in our DFT code, 4 runs (163 atoms): 485 to 1,202 s each on 16 vCPUs (AMD EPYC, Intel Xeon)."]}